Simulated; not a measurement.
{"material": "amorphous Al₈₉Si₁₁ oxynitride with 42% N", "nominal_atomic_percent": {"Al": 38.95, "N": 23.62, "O": 32.62, "Si": 4.81}, "how_its_cells_were_made": "The learned potential PET-MAD-S 1.6 cooled 6 melts of about 104 atoms (starting temperature 3600 to 4100 K) at 79 to 250 K/ps, with its pressure corrected to DFT's, to 45% of their starting temperature, and then to 300 K in a few ps. VASP, in r²SCAN+rVV10 without spin, then relaxed each glass's atoms and volume at 0 K. Springs kept the hot anions from pairing. So fast a quench leaves more disorder than a real glass has, and the composition may really crystallise or unmix.", "cell": "Number 3 of 6. One cell's values scatter about the glass's.", "atoms_in_the_cell": {"Al": 40, "N": 24, "O": 34, "Si": 5}, "structure": {"method": "A learned potential's quench, last relaxed in r²SCAN+rVV10 by our DFT code.", "cubic_cell_side_angstrom": 10.352, "positions_angstrom": {"Al": [[4.56, 3.04, 0.5], [7.46, 1.77, 4.11], [8.55, 8.34, 2.45], [1.79, 3.57, 4.48], [7.86, 0.57, 6.64], [4.16, 2.43, 3.1], [2.7, 5.76, 9.57], [9.19, 6.14, 5.41], [5.88, 4.51, 9.07], [0.51, 7.26, 7.72], [6.27, 4.49, 3.08], [0.39, 8.47, 4.67], [9.63, 7.79, 10.24], [2.29, 8.7, 9.6], [5.99, 3.27, 6.22], [7.48, 8.52, 5.22], [7.73, 2.2, 9.37], [6.01, 5.97, 6.08], [2.58, 6.71, 4.59], [2.14, 1.38, 0.33], [1.05, 7.14, 1.71], [5.25, 7.8, 2.74], [8.81, 2.78, 1.93], [3.44, 3.11, 8.28], [6.63, 6.66, 0.69], [9.75, 0.32, 0.29], [7.94, 8.33, 8.44], [3.8, 5.57, 2.0], [3.57, 1.41, 5.94], [5.54, 10.15, 4.08], [0.75, 0.12, 7.83], [8.75, 5.18, 8.56], [4.94, 7.92, 8.6], [2.62, 9.22, 3.79], [4.19, 8.79, 6.27], [0.46, 2.77, 9.04], [6.88, 9.3, 0.26], [9.2, 3.1, 6.48], [5.09, 0.88, 8.55], [1.3, 4.75, 6.89]], "N": [[6.47, 7.87, 9.48], [0.89, 10.33, 4.23], [7.24, 5.74, 2.22], [4.07, 4.44, 9.47], [3.69, 1.66, 1.49], [1.41, 5.84, 8.32], [8.66, 9.37, 9.88], [4.68, 2.3, 7.15], [2.7, 8.35, 5.43], [1.47, 7.77, 3.31], [6.85, 8.48, 1.87], [0.7, 0.96, 9.43], [2.08, 5.68, 1.08], [2.05, 5.16, 5.34], [4.22, 9.5, 2.72], [9.52, 7.01, 1.56], [0.33, 2.78, 5.39], [9.73, 4.27, 1.46], [7.58, 2.38, 5.89], [9.75, 0.54, 6.66], [4.74, 3.99, 2.16], [3.12, 2.34, 4.53], [9.23, 6.99, 8.62], [9.07, 3.26, 8.52]], "O": [[9.44, 5.51, 3.85], [6.15, 2.9, 9.87], [7.55, 6.73, 5.74], [0.8, 1.13, 1.61], [7.47, 3.19, 2.99], [3.45, 7.41, 9.37], [10.33, 7.4, 6.03], [1.47, 3.21, 0.14], [5.02, 7.24, 6.9], [6.97, 0.96, 8.3], [6.26, 4.69, 7.36], [1.71, 3.7, 2.75], [9.47, 4.92, 6.7], [3.6, 1.72, 9.37], [4.91, 6.74, 1.22], [9.58, 9.73, 1.97], [5.85, 8.34, 4.46], [1.73, 3.25, 7.83], [5.48, 0.07, 0.16], [7.3, 0.03, 4.8], [8.95, 8.35, 4.18], [7.28, 5.35, 9.72], [9.15, 1.53, 3.24], [5.71, 1.49, 3.54], [8.53, 1.68, 0.54], [2.9, 9.93, 0.31], [1.96, 0.77, 6.6], [5.85, 4.59, 4.9], [7.58, 9.11, 6.91], [4.47, 9.55, 7.99], [1.29, 8.83, 8.14], [0.98, 8.16, 0.25], [4.56, 0.0, 5.52], [4.02, 6.53, 3.5]], "Si": [[0.63, 1.14, 5.6], [8.91, 5.57, 2.31], [4.19, 0.06, 1.25], [0.02, 0.5, 2.87], [1.1, 4.23, 1.39]]}}, "density": {"method": "The volume that VASP's r²SCAN+rVV10 gave after the learned potential's quench.", "known_error": "It was 4% from the measured density (root mean square) in 45 oxide glasses and dense films.", "g_per_cm3": 3.14}, "thermal_conductivity": {"method": "Calculated by the harmonic theory of Allen and Feldman, in r²SCAN+rVV10 without spin, by our plane-wave PAW DFT code. That relaxed the cell's atoms again at its volume, to 0.003 eV/Å, and found its force constants by perturbation theory, at 500 eV and Γ. They were interpolated to 4×4×4 wavevectors, with the long-ranged forces of the Born charges. A mode's diffusivity sums its couplings to the others by the heat flux, and we gave that sum's delta function a Gaussian's standard deviation of 1.6 meV, which is four spacings of the lower half of the modes. The modes have Bose–Einstein statistics, and the structure is frozen at every temperature. Anharmonicity, the long free paths of sound waves, any electrons' heat and a film's interfaces are left out.", "known_error": "It usually reads low, and it failed its check on films. For about 55 bulk oxide glasses at room temperature, it gave a median 0.8 of the measured value, and 0.65 to 1.1 for eight in ten. About a quarter of those were measured as diffusivities, which we multiplied by our own heat capacities. For 19 oxide and nitride films the median was 0.8 too, but that range was 0.5 to 1.6, and it predicted the changes between one laboratory's films no better than assuming none. In–Zn and In–Ga–Zn oxides read 0.45 to 0.75, and no oxide of Hf or Zr could be checked. Other temperatures are nearly unchecked, and the cold values can be much lower still, as Si₃N₄'s was at 100 K.", "cautions": ["Some of these results are doubtful; see the notes after them."], "at_300_k_w_per_m_k": 1.61, "along_x_y_and_z_at_300_k_w_per_m_k": [1.49, 1.69, 1.66], "by_temperature_w_per_m_k": {"100 K": 0.605, "150 K": 0.976, "200 K": 1.26, "250 K": 1.46, "300 K": 1.61, "400 K": 1.81, "500 K": 1.92, "600 K": 1.98}, "notes_on_the_results": {"cautions": ["In this cell, halving or doubling the Gaussian changes the value at 100 K by 14%."]}}, "dielectric_response": {"method": "Perturbation theory in r²SCAN+rVV10 by our DFT code, on a shifted 2×2×2 mesh, with the ions' part from the harmonic modes at Γ. One soft mode can dominate that part in a cell.", "known_error": "These weren't themselves checked against measurements. In 356 oxide cells both constants were a median 2% above those of a method in VASP, whose static constant erred by about 25% against measured oxides. That one was 1.6 to 1.8 times too high for five of nine films with much La or Zr, and only 0.4 to 0.6 of the four highest measured constants, those of Nb₂O₅, SrTa₂O₆, LaLuO₃ and a bismuth borate.", "electronic_dielectric_constant": 3.47, "static_dielectric_constant": 9.75, "mean_born_charges_e": {"Al": 2.72, "N": -2.3, "O": -2.03, "Si": 3.1}}, "notes_on_the_results": {"remarks": ["1 of the 6 melts showed Bragg peaks at first, and ended amorphous only when cooled again, faster."]}, "run_times": ["r²SCAN+rVV10 relaxation, perturbation theory with a field and Allen–Feldman sums in our DFT code (103 atoms): 393 s on 16 vCPUs (AMD EPYC)."]}